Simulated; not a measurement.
{"formula": "Hf5FeZn4", "space_group": "P4/mmm", "property": "magnetic ground state among collinear orders", "method": {"name": "r²SCAN", "program": "dft", "known_error": "On metals of V to Ni other than oxides and halides in our tests, it told rightly whether a magnet has a net moment or is an antiferromagnet in 82 of 96, made strong magnets' net moments 14% too large on average, and gave moments to 13 of 22 that have no magnetic order. Its competing phases and elements may have used any of our builds. Put on one zero, their energies agreed within 0.13 meV per atom in nine of ten, but about one magnetic run in fifty ended in another state."}, "notes": ["The moments are spins alone, and a site's is that within a sphere whose radius is about 0.4 of its atom's shortest bond.", "A label such as Hf3 counts that element's sites, in the structure's order.", "The values with spin–orbit coupling rest on a further run, with no atom moved and the spins started along c. All the others leave it out.", "The polarisation is averaged over about 0.1 eV.", "Moments that are too large can reverse the polarisation's sign, as they do in iron.", "r²SCAN puts the magnetic metals Cr, Fe and Co too low in energy beside many of their compounds, so one that has been made can seem unstable, most of all where that element is among its competing phases.", "In our tests r²SCAN made most magnetic metals' net moments too large, a few by over half. A weak moment can be several times too large, and even a large one may not be real."], "caution": "Some of these results are doubtful; see the notes after them.", "values": {"magnetic_order": "ferromagnetic", "kind_of_order_is_decided_in_this_method": false, "net_moment_μB_per_formula_unit": 0.52, "magnetisation_T": 0.035, "site_moments_μB": {"Hf3": -0.25, "Fe": 1.63}, "spin_polarisation_at_fermi_level_percent": 2, "with_spin_orbit": {"sizes_of_spin_moments_μB": {"Hf": {"from": 0.02, "to": 0.25}, "Fe": 1.63}, "net_spin_moment_μB_per_formula_unit": 0.57}, "without_it_on_the_same_k_points": {"sizes_of_spin_moments_μB": {"Hf": {"from": 0.02, "to": 0.25}, "Fe": 1.62}, "net_spin_moment_μB_per_formula_unit": 0.55}, "list_of_orders": [{"order": "spins opposed in none of the Fe–Fe pairs at 3.25 Å and all at 16.35 Å", "energy_meV_per_magnetic_atom": -1.1}, {"order": "parallel spins", "energy_meV_per_magnetic_atom": 0}, {"order": "spins opposed in none of the Fe–Fe pairs at 3.25 Å and half at 16.35 Å", "energy_meV_per_magnetic_atom": 0.2}, {"order": "spins opposed in 1/4 of the Fe–Fe pairs at 3.25 Å and none at 16.35 Å", "energy_meV_per_magnetic_atom": 101}, {"order": "spins opposed in all of the Fe–Fe pairs at 3.25 Å and all at 16.35 Å (1.2 μB on Fe)", "energy_meV_per_magnetic_atom": 230}]}, "structure": {"cell": {"a": 3.254, "c": 16.353}, "sites": [["Hf", "1a", 0, 0, 0], ["Hf", "2g", 0, 0, 0.2028], ["Hf", "2g", 0, 0, 0.4077], ["Fe", "1d", 0.5, 0.5, 0.5], ["Zn", "2h", 0.5, 0.5, 0.1011], ["Zn", "2h", 0.5, 0.5, 0.3044]], "relaxed_in": "r²SCAN", "starting_structure": "a calculated one from the Alexandria database"}, "ground_state": {"method": "r²SCAN", "program": "dft", "energy_above_hull_meV_per_atom": 15}, "notes_on_the_results": {"notes": ["By their coarse meshes of k-points, the list's energies can be several meV off.", "The magnetic order is undecided, since the lowest states are too close to rank with confidence. One of them has opposed spins and no net moment, and the values are for another.", "This is the lowest state found from 14 collinear starts. The list's distances and energies, per Fe, are from rougher runs with fewer k-points, on the structure relaxed from parallel spins. With the full k-points, and relaxed only where that promised a gain, the best other state lies 0.2 meV per Fe higher. The list leaves out further states, from +145 up."]}}